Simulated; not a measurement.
{"formula": "Cs3Sb2Br9", "space_group": "P-3m1", "property": "spin–orbit splittings at the band edges", "method": {"name": "r²SCAN with spin–orbit coupling", "program": "dft", "known_error": "In our tests on 11 semiconductors with no atom heavier than tellurium, r²SCAN's split-off energies were typically 5% under the measured ones (in Carrier and Wei, arXiv:cond-mat/0403409), while its gaps are usually too narrow, and its spin splittings have had only one test against measurement (Sakano et al., arXiv:1205.3005)."}, "notes": ["The bands, and so the gap, were made self-consistent with spin–orbit coupling, with no atom moved.", "The crystal has an inversion, which with time reversal keeps every level twofold, so no band's spins are split.", "The remaining notes are on the crystal's structure and ground state.", "The gap of a halide in r²SCAN+rVV10 is typically 25 to 35% too narrow, by our tests.", "With spin–orbit coupling a gap in r²SCAN+rVV10 is usually too narrow, so it needn't be nearer the real one than the gap without."], "structure": {"cell": {"a": 7.829, "c": 9.668}, "sites": [["Cs", "1a", 0, 0, 0], ["Cs", "2d", "1/3", "2/3", 0.3305], ["Sb", "2d", "1/3", "2/3", 0.8087], ["Br", "3e", 0.5, 0, 0], ["Br", "6i", 0.1676, 0.8324, 0.6602]], "relaxed_in": "r²SCAN+rVV10", "starting_structure": "a measured one from the Crystallography Open Database"}, "values": {"r²SCAN_gap_without_the_coupling_eV": 2.04, "r²SCAN_gap_with_the_coupling_eV": 1.9, "valence_top_at": "Γ", "conduction_bottom_at": "A", "valence_spin_splitting_meV": 0, "valence_spin_splitting_coefficient_α_eV_Å": 0, "conduction_spin_splitting_meV": 0, "conduction_spin_splitting_coefficient_α_eV_Å": 0}, "measured": ["Measured: band gap 2.36 eV (trigonal).", "Measured: optical gap 2.31 eV (layered vacancy-ordered perovskite, powder, UV-vis reflectance).", "Measured: optical gap 2.52 eV (powder, absorption edge)."], "ground_state": {"method": "r²SCAN+rVV10", "program": "dft", "energy_above_hull_meV_per_atom": 0, "magnetic_order": "none"}, "notes_on_the_results": {"notes": ["Without the coupling, the conduction edge at Γ has three levels within 649 meV. With it, the second pair of levels there lies 653 meV higher than the first, and the third 867 meV higher. The closest fit to one threefold level has a split-off energy of 436 meV. That doesn't count as a value, since levels so far apart may be unrelated, and fit by chance.", "Without the coupling, the valence edge isn't a threefold level that lies clear of the other bands, so it gets no split-off energy."]}, "run_times": {"this_property": ["r²SCAN single point, 2 runs (14 atoms): 11 s (100 k-points) and 16 s (18 k-points) on 4 vCPUs.", "r²SCAN single point with band energies (14 atoms, 18 k-points, bands at 44 k-points): 7 s on 16 vCPUs (Intel Xeon).", "r²SCAN single point with band energies, 2 runs (14 atoms, 18 k-points): 8 s (bands at 12 k-points) and 29 s (bands at 16 k-points) on 4 vCPUs.", "r²SCAN+SOC single point with band energies (14 atoms, 18 k-points, with a search for the band edges over many further k-points): 11 s on 16 vCPUs (Intel Xeon).", "Together these used 9.1 vCPU-minutes."]}}